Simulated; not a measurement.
{"formula": "TiNb5Ir2", "space_group": "P-4m2", "property": "electron–phonon coupling and superconductivity", "method": {"name": "Harmonic phonons and their coupling to the electrons by linear response in r²SCAN, without spin–orbit coupling, and then the isotropic Eliashberg equations, with an assumed μ* of 0.13, the conventional value (arXiv:cond-mat/9604124), which we take at the phonons' root mean square energy", "program": "dft", "known_error": "In our tests on 39 superconductors it gave 0.3 to 5.5 times the measured transition temperature, and typically 1.3 times, on 20 its λ was typically 1.5 times the value inferred from experiment, and a few metals that hardly superconduct, or don't, got transitions of up to 12 K."}, "notes": ["The mesh of phonons stands for a supercell 15 Å wide. The electrons' smearing of 0.4 eV, with which the phonons were calculated, can hide a weak charge-density wave. For the sums over the Fermi surface, the phonons and their coupling were interpolated onto a much denser mesh.", "Spin–orbit coupling is left out, which may matter with Ir.", "A transition temperature of zero means that none was found down to 0.1 K.", "Our own script gets the gap at 0 K, which is Δ and not 2Δ, from the isotropic transition by Mitrović's fit, the coherence length from that gap, and the penetration depth from λ and the plasma energy, as means over directions for a crystal without defects."], "caution": "Some of these results are doubtful; see the notes after them.", "values": {"electron_phonon_coupling_lambda": 0.36, "lambda_by_the_element_that_moves": {"Ti": 0.04, "Nb": 0.23, "Ir": 0.09}, "three_lowest_branches_share_of_lambda_percent": 11, "most_strongly_coupled_share_of_the_zone_that_gives_half_of_lambda_percent": 46, "superconducting_temperature_K": 0.16, "superconducting_temperature_at_other_mu_star_K": {"0.10": 0.47, "0.16": 0}, "superconducting_temperature_anisotropic_K": 0.17, "superconducting_temperature_by_mcmillans_formula_K": 0.18, "superconducting_temperature_by_allen_and_dynes_formula_K": 0.18, "superconducting_gap_meV": 0.024, "london_penetration_depth_nm": 55, "coherence_length_nm": 2900, "sommerfeld_coefficient_with_phonon_enhancement_mJ_per_K2_per_mol_of_formula_units": 14, "states_of_both_spins_at_fermi_level_per_eV_per_atom": 0.54, "plasma_energy_eV": 4.2, "root_mean_square_fermi_speed_1e6_m_per_s": 0.45, "coupling_weighted_logarithmic_mean_phonon_energy_meV": 20, "coupling_weighted_root_mean_square_phonon_energy_meV": 22, "lambda_times_mean_square_phonon_energy_meV2": 180, "phonon_energy_below_which_half_of_lambda_lies_meV": 20, "highest_phonon_energy_meV": 41}, "structure": {"cell": {"a": 5.129, "c": 5.108}, "sites": [["Ti", "1a", 0, 0, 0], ["Nb", "1d", 0, 0, 0.5], ["Nb", "4k", 0.2494, 0.5, 0.2464], ["Ir", "2g", 0, 0.5, 0.7494]], "relaxed_in": "r²SCAN", "starting_structure": "a calculated one from the Open Quantum Materials Database"}, "ground_state": {"method": "r²SCAN", "program": "dft", "energy_above_hull_meV_per_atom": 0, "magnetic_order": "none"}, "notes_on_the_results": {"notes": ["The anisotropic transition temperature is from equations that let the gap vary over the Fermi surface, and follow the density of states away from the Fermi level. At a quarter of that temperature, the middle 90% of the states at the Fermi level have gaps of 0.021 to 0.030 meV, a spread of 32% of their mean. With a transition under 1 K, that spread is unsure, and isn't among the values.", "With an eighth of the points on the mesh for the Fermi surface, λ comes out within 1%, and the transition within 0.1 K. The full mesh's density of states is within 3% of the converged one. The phonons' own mesh wasn't refined. The phonons were calculated directly at none of the wavevectors that would double the primitive cell, so an instability there could be missed."]}, "run_times": {"this_property": ["r²SCAN single point, 2 runs (8 atoms): 5 s (5×5×5 k-mesh) and 20 s (640 k-points) on 4 vCPUs (Intel Xeon).", "r²SCAN relaxation (8 atoms, 250 k-points, 3 steps): 13 s on 4 vCPUs (Intel Xeon).", "r²SCAN DFPT electron–phonon coupling with its ground state, Boltzmann resistivity and Eliashberg equations (8 atoms, 6×6×6 k-mesh, 3×3×3 q-mesh, 16×16×16 fine k- and q-mesh): 15 min on 60 vCPUs (Intel Xeon).", "Together these used 15 vCPU-hours."]}}